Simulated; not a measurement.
{"formula": "Cs2CeI2Br4", "space_group": "I4/mmm", "property": "lattice thermal conductivity", "of": {"temperature_K": 300}, "method": {"name": "the phonons' Boltzmann equation with three-phonon, four-phonon and isotope scattering, and wave-like tunnelling between branches, on forces from r²SCAN+rVV10", "program": "The DFT code, phono3py 4.13 and FourPhonon 1.3, with our own scripts for the force constants", "known_error": "In our tests near 300 K, some in PBEsol, crystals that were too anharmonic for this method or had imaginary modes came out at 0.3 to 4 times the measured value."}, "notes": ["I and Br are ordered here on sites with like surroundings, over which a real sample may mix them at random. The conductivity is the ordered model's. Scattering by disorder is left out, so the disordered alloy's may be several times lower, above all where it mixes unlike masses.", "Wavevectors q are in the reciprocal axes of the conventional cell.", "The values leave out spin–orbit coupling.", "The remaining notes are on the crystal's structure and ground state.", "r²SCAN leaves the 4f electron of trivalent Ce at the Fermi level, which can make an insulator a metal. A partly filled 4f shell has several states in r²SCAN, and a calculation can end in one that is up to 0.1 eV per atom above the lowest.", "With spin–orbit coupling a gap in r²SCAN+rVV10 is usually too narrow, so it needn't be nearer the real one than the gap without."], "caution": "Some of these results are doubtful; see the notes after them.", "structure": {"cell": {"a": 7.985, "c": 11.313}, "sites": [["Cs", "4d", 0, 0.5, 0.25], ["Ce", "2a", 0, 0, 0], ["I", "4e", 0, 0, 0.2661], ["Br", "8h", 0.2455, 0.2455, 0]], "relaxed_in": "r²SCAN+rVV10", "starting_structure": "a calculated one from the Alexandria database"}, "values": {"conductivity_W_per_m_K": null}, "ground_state": {"method": "r²SCAN+rVV10", "program": "dft", "energy_above_hull_meV_per_atom": 16, "magnetic_order": "none"}, "notes_on_the_results": {"notes": ["The conductivity isn't settled, since at 300 K the calculated widths of its phonons are on average 24.7% of their frequencies, counting none as over 100%, and we trust this perturbation theory only up to 8%. Without four-phonon scattering, whose calculated rates are unsure once they are so high, the mean width would be 13.5%. The fitted force constants give no imaginary phonon.", "The solution itself came to 0.16 W/(m K), as a mean over directions. That and the figures below may be far off, and count as no values. In our tests, crystals that were too anharmonic mostly came out at 0.4 to 0.9 times their measured conductivities, but CuI at 4 times. The force constants were fitted to the forces in 86 randomly displaced supercells, with Born charges found by perturbation theory with r²SCAN.", "By direction, the solution came to 0.17 W/(m K) in the plane of a and b, and 0.14 along c.", "The heat capacity is 1.02 MJ/(m³ K). In displacements as large as classical thermal motion's, the cubic forces are 25% of the harmonic ones. The strongest bonds set that figure, which says little of a loosely held atom. Over all the modes, most of which carry little heat, the phonons' widths are on average 24.7% of their frequencies, and would be 13.5% without four-phonon scattering. Four-phonon collisions make 42% of the scattering of those that carry the heat.", "Half of the heat is carried by phonons below 27 cm⁻¹, and nine tenths below 175, in a spectrum that reaches 221 and whose widest gap runs from 82 to 112. Half is carried by free paths of over 0.72 nm, in modes that hold 5.7% of the heat capacity. Half is carried by phonons that are faster than 0.97 km/s, and half by those that live longer than 0.79 ps. These medians follow whichever modes still carry the heat, so more scattering can raise them.", "By frequency, in steps of 25 cm⁻¹ from zero, the shares of the heat are 47, 23, 11, 3, 2, 0, 5, 2 and 8%. By branch, counted from the lowest at each wavevector, the first 6 carry 17, 14, 10, 6, 9 and 6%, and the other 21 together 39%.", "These are the 8 modes with the largest shares of the heat on this mesh of 1,134 wavevectors, each with its number of equivalent wavevectors, its frequency, speed and lifetime, and their joint share: branch 1 at q = (1/9, 0, 0), ×4, 5 cm⁻¹, 1.1 km/s, 21 ps, 2.7%; branch 5 at q = (1/9, 1/9, 0), ×4, 14 cm⁻¹, 2.1 km/s, 5.7 ps, 2.2%; branch 2 at q = (1/9, 1/9, 0), ×4, 9 cm⁻¹, 1.3 km/s, 9.5 ps, 1.6%; branch 2 at q = (1/9, 0, 0), ×4, 6 cm⁻¹, 1.4 km/s, 6.1 ps, 1.3%; branch 5 at q = (1/9, 0, 1/7), ×8, 14 cm⁻¹, 2.1 km/s, 1.2 ps, 1.1%; branch 1 at q = (2/9, 1/9, 1/7), ×16, 13 cm⁻¹, 1.3 km/s, 2.2 ps, 1.0%; branch 1 at q = (2/9, 1/9, 0), ×8, 13 cm⁻¹, 1.3 km/s, 4.4 ps, 1.0%; branch 1 at q = (1/9, 0, 1/7), ×8, 7 cm⁻¹, 1.1 km/s, 4.8 ps, 1.0%. The modes nearest Γ also stand for the longer waves that the mesh misses, so their shares, and those of the lowest frequencies, depend on the mesh. The four-phonon rates are sampled at random, so the lifetime and share of a mode that is scattered mostly that way can be far off.", "It would be 55% higher without four-phonon scattering, the same with one isotope of each element, and 2% lower by relaxation times, which treat every collision as resisting the flow. Tunnelling between modes gives 55% of it, or 0.09 W/(m K), which is left out of the shares of the heat above. Our own correction for the longest sound waves, which phono3py's mesh samples poorly, gives 2% of the conductivity. In grains of 100 nm, whose walls scatter every phonon, it is 0.16 W/(m K), or 100% as much. That includes 0.09 W/(m K) of tunnelling, which was calculated again with the walls' scattering added to the modes' widths. Of the heat in those grains, tunnelling aside, half is carried below 27 cm⁻¹ and nine tenths below 175, and the lowest three branches carry 39%. With tunnelling, the conductivity within such a grain is 0.17 W/(m K) along a, 0.17 along b and 0.14 along c. Tunnelling isn't calculated again for the mean values without four-phonon scattering and with one isotope of each element, but is held at 0.09 W/(m K).", "By the fitted force constants, the lowest optical mode at Γ is 1 cm⁻¹, moving the atoms mostly perpendicular to c, with 100% of its kinetic energy on Br; and the lowest mode of the waves that double the cell, at the zone-boundary point q = (0, 0, 1), is 8 cm⁻¹, moving the atoms mostly perpendicular to c, with 100% of its kinetic energy on Br. Under 40 cm⁻¹ the fit can be off by tens of cm⁻¹, and can hide a weak instability. A mode can be low because its atoms are heavy, so these shares needn't show which atom is held most loosely.", "At 300 K its phonons are strongly damped. Heat then also shifts their frequencies, which is left out, and can change the value by a third or more.", "Its harmonic spectrum, by frozen waves, leaves it unsettled whether any mode is imaginary. The lowest came out at 3i cm⁻¹ at Γ.", "The remaining notes are on the crystal's structure and ground state.", "At its size, the gap in r²SCAN+rVV10 is typically 20 to 40% too narrow, by our tests, and can be under half the real one.", "Its Ce comes out tetravalent, with no moment, which is doubtful in a compound without N, O, F or Cl: in our tests Ce was trivalent in all 30 such compounds that had a gap and a measured structure, though most of their formulas ask for that. So the real crystal, if it exists, may have moments on Ce, and then a narrower gap or none, whatever the method's usual error."]}, "run_times": {"this_property": ["Drawing of randomly displaced supercells: 1 s on 4 vCPUs (AMD EPYC).", "r²SCAN+rVV10 single point, 78 runs: from 6 s (27 atoms, 2×2×2 k-mesh) to 44 s (45 atoms, 12 k-points) on 16 vCPUs, summing to 23 min.", "r²SCAN+rVV10 single point, 12 runs (27 atoms, 4 k-points): 27 to 35 s each on 4 vCPUs (Intel Xeon), summing to 6.0 min.", "r²SCAN DFPT permittivity and Born charges with their ground state (9 atoms, 75 k-points, 144-point k-mesh for the field's response in a reduced basis, 504-point k-mesh for the sum of the electric susceptibility): 2.6 min on 16 vCPUs (AMD EPYC).", "phono3py and FourPhonon, phonon Boltzmann transport with three-phonon scattering and randomly sampled four-phonon processes, after a fit of force constants to given forces (9 atoms, 1,134 three-phonon q-points): 3.3 min on 16 vCPUs (AMD EPYC).", "Together these used 8.0 vCPU-hours."]}}